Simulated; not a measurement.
{"formula": "Cs2Cd3F8", "space_group": "C2/m", "property": "relaxed structure and formation energy", "method": {"name": "r²SCAN", "program": "dft", "known_error": "On oxides and halides in our tests, it missed measured formation enthalpies by 0.07 eV per atom and volumes by 1% on average. Its competing phases and elements may have used any of our builds. Put on one zero, their energies agreed within 0.13 meV per atom in nine of ten, but about one magnetic run in fifty ended in another state."}, "notes": ["A learned potential took the relaxation's first steps, and DFT finished it. No distortion of lower symmetry was looked for, except any that an order of spins or orbitals brings, so the crystal may be unstable against one.", "The hull is built from a list of measured and predicted phases of these elements, in the same method. Most of those were relaxed by a learned potential and then loosely by DFT, which in a few left the potential's cell as it was.", "A label such as Cd1 counts that element's sites, in the structure's order.", "The formation energy is relative to bcc Cs, hcp Cd and F₂ molecules.", "Our list of phases has no other structure of this formula, so none was compared.", "The gap of a halide in r²SCAN is typically 25 to 35% too narrow, by our tests."], "values": {"formation_energy_eV_per_atom": -2.61, "energy_above_hull_meV_per_atom": 65, "cohesive_energy_eV_per_atom": 3.5, "band_gap_eV": 4.48, "gap_is_direct": false, "least_direct_gap_eV": 4.64, "density_g_per_cm3": 4.6, "volume_Å3_per_atom": 20.98, "magnetic_order": "none", "dimensions_of_bonding": 3, "is_polar": false, "nearest_neighbours_Å": {"Cd–F": 2.21, "Cs–F": 2.88}, "neighbours": {"Cs": "6 F at 2.88 to 3.11 Å [distorted CsF₆ trigonal prism; 1 more F at 3.86 Å]", "Cd1": "6 F (4 at 2.21 and 2 at 2.29 Å) [CdF₆ octahedron, angles 79 to 101°]", "Cd2": "6 F (2 at 2.21, 2 at 2.22 and 2 at 2.33 Å) [CdF₆ octahedron, angles 78 to 103°]", "F1": "3 Cd (1 at 2.29 and 2 at 2.33 Å) and 1 Cs at 3.01 Å", "F2": "2 Cd at 2.22 Å (100° apart) and 1 Cs at 2.90 Å", "F3": "2 Cd at 2.21 Å (104° apart) and 2 Cs at 2.88 and 3.11 Å"}, "shortest_distances_of_other_pairs_Å": {"Cd–Cd": 3.41}, "lowest_mixture_of_other_formulas": [{"formula": "CsCdF3", "space_group": "Pm-3m", "share_of_atoms": 0.769, "formation_energy_eV_per_atom": -2.729, "structure_is_from": "the Materials Project"}, {"formula": "CdF2", "space_group": "Fm-3m", "share_of_atoms": 0.231, "formation_energy_eV_per_atom": -2.495, "structure_is_from": "the Materials Project"}], "energy_above_that_mixture_meV_per_atom": 65}, "structure": {"cell": {"a": 13.831, "b": 7.005, "c": 5.966, "beta": 109.36}, "sites": [["Cs", "4i", 0.2781, 0, 0.8272], ["Cd", "2a", 0, 0, 0], ["Cd", "4h", 0, 0.2566, 0.5], ["F", "4i", 0.0851, 0, 0.4014], ["F", "4i", 0.3987, 0, 0.5113], ["F", "8j", 0.0898, 0.2134, 0.8791]], "relaxed_in": "r²SCAN", "before_relaxation": {"source": "a calculated one from the Alexandria database", "space_group": "C2/m", "cell": {"a": 13.977, "b": 7.119, "c": 6.078, "beta": 109.64}, "sites": [["Cs", "4i", 0.2797, 0, 0.8236], ["Cd", "2a", 0, 0, 0], ["Cd", "4h", 0, 0.2575, 0.5], ["F", "4i", 0.0859, 0, 0.4028], ["F", "4i", 0.3978, 0, 0.5109], ["F", "8j", 0.09, 0.2131, 0.8816]]}}, "notes_on_the_results": {"notes": ["Through its 6 F, each Cd shares edges with 4 Cd. That count leaves out Cs.", "The relaxed crystal is itself among the listed phases, one from Alexandria.", "No moments survive from a start with parallel spins.", "The band gap is indirect, from the zone-boundary point k = (0, 0, 0.5) to Γ. The least direct gap lies at Γ. Here k is in the reciprocal axes of the conventional cell."]}, "run_times": {"relaxation_and_ground_state": ["The learned potential PET-MAD, first guess at the structure, which DFT may not use (13 atoms): 14 s on 4 vCPUs (Intel Xeon).", "r²SCAN single point, 2 runs (13 atoms): 14 s (48 k-points, spin-polarised) and 27 s (147 k-points) on 4 vCPUs (Intel Xeon).", "r²SCAN relaxation (13 atoms, 48 k-points, 5 steps): 6 s on 16 vCPUs (Intel Xeon).", "r²SCAN single point with band energies (13 atoms, 48 k-points, bands at 76 k-points): 13 s on 16 vCPUs (Intel Xeon).", "r²SCAN single point with band energies (13 atoms, 48 k-points, bands at 16 k-points): 11 s on 4 vCPUs (Intel Xeon).", "Together these used 9.5 vCPU-minutes."]}}